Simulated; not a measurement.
{"material": "amorphous SiO₂/largely crystalline HfO₂ with an oxide layer of 50% Ce and 50% Sr", "family": "dipole layers between amorphous silica and largely crystalline hafnia", "design": {"dopant": "Sr", "codopant": "Ce", "share": 50}, "added_cations_1e14_per_cm2": {"Ce": 3.63, "Sr": 3.63}, "method": "Learned potentials made this structure. NEP89 quenched the two films, and PET-MAD relaxed them, and then, with every mass set to 25 u, melted the middle of the stack at 5000 K, held it at 3200 K for 4.5 ps, cooled it to 1400 K in 9 ps and then to 100 K, and relaxed it. r²SCAN at 500 eV (PAW, Γ point, dipole correction) then relaxed it for up to 12 steps, towards 0.12 eV/Å. Atoms tagged 0 stayed where the potentials put them, and those tagged 2 moved as one body. The undoped stacks' and crystalline oxides' values were calculated beforehand in the DFT code, with the same PAW files. A threshold shift is the vacuum step of a blank, which is the same stack with a layer of HfO₂, less this stack's.", "check_against_measurements": "This method missed its check: for six elements, differences between mean shifts were 0.32 V off, where 0.25 was allowed and predicting no change gives 0.44. That supports a large change's direction, and not its size. The other quantities are unchecked. No measured shift was compared for Ce. Measured with Sr alone, in other stacks: the most negative of five caps of unknown dose (Kirsch et al., Applied Physics Letters, 2008), whose shifts were 0.25 to 0.6 V in size (Sivasubramani et al., VLSI Symposium 2007).", "limits": "There is no silicon channel, gate metal or fixed charge, and the layer was put at the interface by hand. The potentials have no explicit long-range electrostatics. PET-MAD's energies favour large dipoles more than r²SCAN's do, so it probably exaggerates differences between layers. The slab's free faces can set its gap. The melt's height is fixed by an assumed volume for each oxide, which the added thickness mostly repeats.", "note": "This is one small glass. Its step scatters from glass to glass by 0.6 to 1.2 V, depending on the layer, so only the mean of many is a prediction. A state's shares are as the DFT code divides it among the atoms, and another division would give other shares.", "zero_of_the_shifts": "The blank only adds HfO₂ to HfO₂, which should shift nothing, yet its vacuum step lies 0.26 ± 0.05 V from that of the stack with no layer, for an unknown cause. So the zero of these shifts is unsure by about that much, and those from the blank were mostly more negative than the measured ones.", "threshold_shift_of_all_cells_V": {"mean": -0.709, "standard_error": 0.071, "cells": 123, "mean_from_the_stack_with_no_layer": -0.44}, "r2SCAN": {"vacuum_step_hafnia_less_silica_eV": -0.058, "slab_gap_eV": 0.964, "highest_filled_state_shares": {"O": 0.95, "Si": 0.0, "Hf": 0.04, "Sr": 0.0, "Ce": 0.0}, "lowest_empty_state_shares": {"O": 0.03, "Si": 0.0, "Hf": 0.0, "Sr": 0.0, "Ce": 0.96}, "threshold_shift_V": -0.716, "largest_force_left_eV_per_angstrom": 0.113, "dopants": {"Ce": {"effective_coordination_number": 4.69, "oxygen_bond_angstrom": 2.211, "share_of_its_oxygens_on_Si": 0.42, "share_of_its_oxygens_on_Hf": 0.58}, "Sr": {"effective_coordination_number": 5.4, "oxygen_bond_angstrom": 2.532, "share_of_its_oxygens_on_Si": 0.5, "share_of_its_oxygens_on_Hf": 0.56}}, "Si_O_Si_bridges": 41, "oxygens_on_one_Si": 14, "O_O_bonds": 0}, "structure_from_the_learned_potentials": {"cell_angstrom": [10.5, 10.5, 29.0], "elements": "O O O O O O Si O O O O Si O Si O O O O O O Si Si O O O Si O O Si Si O O Si O O O Si Si O O O Si O Si O Si O O O O O Si Si Si O O Si Si O Si O Si O Si O O O Si O O O Si O O O Hf O O O Hf Hf Hf O O O Hf Hf O O O O O O O O O O O Hf O O Hf O Hf O Hf O O Hf Hf O O Hf O O Hf Hf Hf O O O O O Hf Hf Hf O O O O O O Hf O O O Hf Hf O O Hf Hf O O Sr O O Sr O O O O O Ce O Ce Ce O O O Sr O Sr Ce", "tags": "10001101011011010100010001101011110100110100101110011000110110110010001012112222121121221212222111111221211221212112211222212111121221121112221211111111111111111111", "positions_angstrom": [[10.228, 2.617, 11.339], [0.661, 9.747, 8.11], [6.392, 0.08, 5.845], [7.056, 6.276, 7.735], [1.144, 2.865, 14.309], [6.558, 4.514, 9.654], [3.548, 4.322, 8.356], [1.651, 0.494, 15.924], [1.014, 5.761, 5.487], [2.723, 8.043, 8.992], [6.729, 7.064, 17.559], [2.032, 4.522, 5.786], [5.179, 7.852, 9.846], [6.079, 9.212, 9.772], [0.21, 8.219, 5.992], [8.558, 2.125, 9.397], [8.786, 9.761, 6.834], [3.659, 5.57, 9.394], [6.623, 9.384, 8.259], [3.448, 2.837, 9.004], [7.683, 5.137, 8.665], [2.238, 1.833, 16.631], [4.848, 4.446, 7.387], [6.923, 8.059, 5.909], [3.56, 4.6, 5.134], [10.371, 6.12, 9.509], [5.286, 3.02, 11.471], [0.083, 6.417, 7.898], [1.966, 9.486, 9.076], [8.781, 2.547, 7.859], [7.112, 8.976, 11.058], [2.073, 3.592, 11.992], [0.313, 3.617, 15.52], [4.202, 9.93, 16.58], [0.452, 0.403, 5.731], [0.825, 5.17, 15.521], [10.4, 6.648, 6.288], [6.131, 1.59, 6.412], [0.64, 4.77, 10.028], [9.75, 9.641, 16.395], [1.228, 3.154, 5.337], [0.548, 4.03, 11.519], [7.602, 1.926, 6.971], [0.953, 1.858, 6.298], [0.401, 7.339, 10.469], [5.069, 4.354, 5.78], [8.769, 5.874, 9.663], [5.368, 0.092, 10.201], [7.836, 3.527, 11.674], [2.431, 1.623, 6.907], [10.278, 2.245, 7.352], [2.564, 3.217, 13.565], [8.685, 2.302, 11.008], [3.51, 1.493, 8.1], [5.62, 2.829, 5.46], [5.017, 1.381, 7.566], [8.236, 9.864, 11.9], [6.376, 4.22, 11.275], [8.871, 6.285, 5.802], [3.705, 7.106, 9.96], [3.366, 1.773, 13.429], [7.275, 6.494, 6.143], [6.245, 5.537, 12.214], [0.577, 8.682, 11.424], [2.263, 4.556, 7.398], [8.531, 4.134, 7.727], [8.071, 0.948, 11.635], [10.399, 9.663, 6.664], [6.222, 5.468, 5.388], [3.064, 0.186, 8.909], [1.564, 9.713, 10.618], [7.186, 9.444, 6.724], [7.525, 6.535, 20.168], [4.0, 10.085, 23.854], [2.36, 1.262, 18.193], [9.327, 7.305, 19.619], [9.236, 2.438, 21.852], [7.496, 7.645, 23.808], [7.502, 10.088, 23.857], [5.747, 3.686, 23.436], [7.392, 5.091, 17.706], [7.498, 1.028, 22.331], [1.02, 2.906, 16.842], [4.45, 9.704, 12.838], [3.997, 2.392, 23.804], [0.32, 6.729, 16.697], [4.002, 6.272, 22.33], [9.249, 10.408, 22.042], [0.551, 6.528, 20.294], [3.996, 4.836, 23.862], [8.748, 9.194, 19.212], [2.242, 2.432, 21.851], [0.502, 4.832, 23.866], [9.244, 7.686, 21.851], [5.751, 10.409, 22.039], [9.237, 3.552, 15.476], [0.466, 1.081, 20.159], [2.576, 9.237, 19.151], [2.081, 2.598, 19.795], [7.474, 1.214, 20.245], [9.046, 1.191, 18.149], [5.751, 8.937, 23.429], [5.745, 2.436, 21.848], [2.252, 7.246, 19.353], [7.497, 4.837, 23.866], [9.292, 2.478, 19.728], [1.165, 8.551, 12.897], [0.492, 2.39, 23.807], [9.246, 3.687, 23.441], [5.64, 7.069, 19.413], [5.75, 5.156, 22.046], [5.759, 1.471, 18.207], [7.499, 6.276, 22.336], [3.914, 6.483, 20.256], [5.712, 9.257, 19.09], [2.253, 8.934, 23.429], [0.503, 6.27, 22.334], [7.374, 10.492, 18.598], [3.729, 3.557, 19.26], [2.258, 7.681, 21.844], [7.491, 2.394, 23.809], [4.006, 7.643, 23.802], [9.25, 5.16, 22.054], [4.052, 10.408, 18.637], [3.999, 1.023, 22.329], [8.326, 8.798, 15.284], [1.544, 8.006, 15.617], [6.969, 9.745, 16.577], [0.42, 3.618, 19.623], [0.507, 7.64, 23.801], [4.046, 1.211, 20.229], [2.25, 5.154, 22.044], [9.25, 8.939, 23.434], [0.402, 8.089, 18.343], [9.251, 7.067, 15.322], [0.5, 10.081, 23.86], [5.373, 8.241, 16.425], [5.611, 2.912, 19.654], [6.501, 4.295, 16.186], [2.247, 10.406, 22.04], [0.498, 1.022, 22.333], [2.248, 3.686, 23.436], [3.621, 2.474, 16.225], [5.752, 7.685, 21.844], [1.844, 6.254, 13.486], [3.349, 4.447, 14.186], [9.644, 9.396, 11.348], [8.316, 5.148, 13.949], [9.275, 6.029, 17.984], [4.235, 7.338, 17.839], [1.874, 6.033, 17.851], [8.092, 9.598, 13.469], [5.718, 4.991, 18.863], [0.263, 10.232, 18.079], [4.07, 7.729, 14.758], [2.583, 9.466, 14.68], [4.19, 1.17, 11.563], [6.58, 7.717, 14.752], [3.464, 7.078, 11.556], [7.701, 3.562, 19.101], [5.851, 1.956, 15.798], [10.404, 5.041, 12.567], [3.784, 4.9, 16.841], [5.311, 7.707, 12.876]]}, "structure_after_r2SCAN": {"cell_angstrom": [10.5, 10.5, 29.0], "elements": "O O O O O O Si O O O O Si O Si O O O O O O Si Si O O O Si O O Si Si O O Si O O O Si Si O O O Si O Si O Si O O O O O Si Si Si O O Si Si O Si O Si O Si O O O Si O O O Si O O O Hf O O O Hf Hf Hf O O O Hf Hf O O O O O O O O O O O Hf O O Hf O Hf O Hf O O Hf Hf O O Hf O O Hf Hf Hf O O O O O Hf Hf Hf O O O O O O Hf O O O Hf Hf O O Hf Hf O O Sr O O Sr O O O O O Ce O Ce Ce O O O Sr O Sr Ce", "tags": "10001101011011010100010001101011110100110100101110011000110110110010001012112222121121221212222111111221211221212112211222212111121221121112221211111111111111111111", "positions_angstrom": [[10.188, 2.472, 11.262], [0.661, 9.747, 8.11], [6.392, 0.08, 5.845], [7.056, 6.276, 7.735], [1.077, 2.608, 14.092], [6.53, 4.456, 9.575], [3.548, 4.322, 8.356], [1.277, 0.243, 15.644], [1.014, 5.761, 5.487], [2.691, 8.036, 8.881], [6.386, 6.762, 17.305], [2.032, 4.522, 5.786], [5.098, 7.842, 9.826], [6.034, 9.179, 9.732], [0.21, 8.219, 5.992], [8.513, 2.058, 9.362], [8.786, 9.761, 6.834], [3.64, 5.566, 9.375], [6.623, 9.384, 8.259], [3.448, 2.837, 9.004], [7.683, 5.137, 8.665], [1.851, 1.56, 16.397], [4.848, 4.446, 7.387], [6.923, 8.059, 5.909], [3.56, 4.6, 5.134], [10.353, 6.038, 9.478], [5.226, 2.892, 11.361], [0.083, 6.417, 7.898], [1.964, 9.482, 9.046], [8.781, 2.547, 7.859], [7.08, 8.873, 10.954], [2.026, 3.489, 11.877], [0.018, 3.261, 15.178], [3.81, 9.616, 16.315], [0.452, 0.403, 5.731], [0.375, 4.854, 15.282], [10.4, 6.648, 6.288], [6.131, 1.59, 6.412], [0.592, 4.649, 9.922], [9.457, 9.444, 16.132], [1.228, 3.154, 5.337], [0.487, 3.898, 11.412], [7.602, 1.926, 6.971], [0.953, 1.858, 6.298], [0.415, 7.242, 10.425], [5.069, 4.354, 5.78], [8.749, 5.861, 9.673], [5.371, 0.078, 10.135], [7.76, 3.433, 11.599], [2.431, 1.623, 6.907], [10.278, 2.245, 7.352], [2.492, 3.114, 13.457], [8.627, 2.203, 10.973], [3.51, 1.493, 8.1], [5.62, 2.829, 5.46], [5.017, 1.381, 7.566], [8.194, 9.763, 11.776], [6.291, 4.094, 11.165], [8.871, 6.285, 5.802], [3.624, 7.104, 9.88], [3.45, 1.775, 13.362], [7.275, 6.494, 6.143], [6.096, 5.428, 12.072], [0.502, 8.61, 11.32], [2.263, 4.556, 7.398], [8.531, 4.134, 7.727], [8.001, 0.853, 11.598], [10.399, 9.663, 6.664], [6.222, 5.468, 5.388], [3.064, 0.186, 8.909], [1.574, 9.631, 10.602], [7.186, 9.444, 6.724], [7.02, 6.131, 19.87], [3.48, 9.67, 23.575], [1.917, 0.927, 17.937], [8.805, 6.962, 19.361], [8.716, 2.024, 21.574], [6.976, 7.23, 23.53], [6.982, 9.673, 23.578], [5.227, 3.271, 23.158], [6.984, 4.781, 17.514], [6.979, 0.613, 22.053], [0.628, 2.618, 16.586], [4.351, 9.678, 12.663], [3.478, 1.978, 23.525], [-0.043, 6.388, 16.522], [3.482, 5.858, 22.052], [8.729, 9.994, 21.764], [0.004, 6.138, 20.036], [3.476, 4.421, 23.583], [8.264, 8.855, 18.948], [1.722, 2.017, 21.573], [-0.018, 4.417, 23.588], [8.724, 7.271, 21.572], [5.231, 9.995, 21.761], [9.003, 2.999, 14.893], [-0.018, 0.701, 19.88], [2.145, 8.886, 18.872], [1.606, 2.248, 19.548], [6.953, 0.858, 19.974], [8.578, 0.863, 17.898], [5.232, 8.523, 23.15], [5.225, 2.021, 21.57], [1.703, 6.934, 19.231], [6.977, 4.422, 23.587], [8.795, 2.132, 19.481], [0.963, 8.434, 12.825], [-0.028, 1.975, 23.528], [8.726, 3.272, 23.162], [5.148, 6.711, 19.128], [5.231, 4.742, 21.768], [5.285, 1.132, 17.936], [6.979, 5.861, 22.058], [3.416, 6.136, 19.96], [5.253, 8.893, 18.749], [1.733, 8.52, 23.15], [-0.017, 5.855, 22.055], [6.928, 10.164, 18.328], [3.258, 3.202, 19.067], [1.738, 7.267, 21.566], [6.972, 1.979, 23.53], [3.486, 7.228, 23.523], [8.73, 4.745, 21.775], [3.613, 10.076, 18.375], [3.479, 0.609, 22.05], [8.051, 8.568, 15.097], [1.255, 7.657, 15.491], [6.609, 9.474, 16.316], [-0.07, 3.236, 19.353], [-0.012, 7.226, 23.522], [3.564, 0.829, 19.962], [1.731, 4.739, 21.765], [8.73, 8.524, 23.155], [-0.077, 7.762, 18.146], [8.951, 6.844, 15.129], [-0.02, 9.666, 23.581], [5.06, 7.943, 16.194], [5.15, 2.535, 19.412], [6.364, 3.982, 15.889], [1.727, 9.991, 21.762], [-0.022, 0.607, 22.055], [1.728, 3.271, 23.158], [3.252, 2.194, 16.057], [5.232, 7.27, 21.566], [1.619, 6.11, 13.41], [3.144, 4.38, 14.148], [9.596, 9.357, 11.138], [8.102, 4.896, 13.83], [8.866, 5.658, 17.734], [3.883, 6.974, 17.473], [1.446, 5.699, 17.714], [8.029, 9.388, 13.31], [5.22, 4.648, 18.529], [-0.135, 9.934, 17.894], [3.819, 7.539, 14.457], [2.285, 9.2, 14.588], [4.096, 1.015, 11.5], [6.322, 7.469, 14.497], [3.303, 7.066, 11.46], [7.208, 3.224, 18.901], [5.497, 1.727, 15.506], [10.288, 4.901, 12.421], [3.335, 4.6, 16.752], [5.157, 7.539, 12.689]]}, "run_times": ["melt and quench of 2 cells with the learned potential PET-MAD, 64 runs (164 atoms): 2,319 to 6,924 s each on 4 vCPUs (AMD EPYC, Intel Xeon).", "r²SCAN relaxation, 128 runs (164 atoms): 512 to 8,379 s each on 16 vCPUs (AMD EPYC, Intel Xeon).", "HSE06 single point, 4 runs (164 atoms): 915 to 1,430 s each on 16 vCPUs (Intel Xeon)."]}